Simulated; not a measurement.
{"material": "amorphous Sc₀.₆Zr₀.₄O₁.₄₆N₀.₁₆ on GaN", "family": "amorphous insulators on GaN and silicon carbide", "design": {"channel": "GaN", "host": "Sc", "guest": "Zr", "share": 0.4, "nitrogen": 0.1}, "what": "one cell of amorphous Sc₀.₆Zr₀.₄O₁.₄₆N₀.₁₆", "formula": "Sc24Zr16N6O59", "method": "Quenched from the melt with the learned potential PET-MAD, which also gave the vibrations, and relaxed with its cell in r²SCAN (our DFT code). The gap with vibrations is from one snapshot, so its difference from the gap at rest is noisy. A gap is at Γ. It passes over one filled level for every 20 anions, and up to as many empty ones that are spread over fewer than ten atoms. The optical permittivity is from r²SCAN in VASP.", "check_against_measurements": {"summary": "Barriers for holes were compared with 18 photoemission values from three groups, mostly of simple oxides on GaN. A change of insulator within one group's values was 0.63 eV off, against 1.03 eV for predicting no change, but among the metal oxides alone it was hardly better than predicting no change. Barriers for electrons failed the same check (1.6 eV off, no better than no change), and oxynitrides, the interface's own dipole and the other properties are unchecked.", "properties": {"barrier for holes": {"bar": "missed, with an error in a change of 0.63 eV, where 0.5 was allowed and predicting no change gives 1.03", "least_change_taken_as_resolved": "0.65 eV"}}, "failed": {"barrier for electrons": "an error in a change of 1.63 eV, against a bar of 0.50 and 1.60 for predicting no change"}}, "known_limit": "Against 12 measured cases on GaN and SiC, ten of this method's conduction edges were within about 0.8 eV, as often high as low. MgO's was about 3 eV too low, and that of an oxide of Al and Ti 1.5 eV too high. So a change in the barrier for electrons between insulators was no better than predicting none.", "caveats": ["By our own rule, a cell is partly crystallised if its cations' strongest Bragg peak is over half a perfect crystal's. Glassy ones have 0.15 to 0.4 of it, and some lie between.", "The hybrid's gaps of these glasses can miss those of real films by about 2 eV either way. Silica's is 9.9 eV against a measured 8.9 (Afanas'ev and Stesmans, 2000), and MgO's barriers on GaN are 2.3 eV for holes and 0.1 for electrons, against a measured 1.2 and 2.8 (Supardan and colleagues, 2019)."], "quench_ps": 14.1, "partly_crystallised": false, "density_g_cm3": 4.456, "optical_permittivity_zz": 4.723, "gap_ev": {"r2scan": 3.503, "hse06": 4.459, "dielectric_dependent_pbe0": 4.891, "dielectric_dependent_pbe0_with_vibrations": 4.824}, "cations": {"Sc": {"anions_around": 6.125, "median_bond_angstrom": 2.136}, "Zr": {"anions_around": 6.312, "median_bond_angstrom": 2.121}}, "largest_force_left_ev_angstrom": 0.022, "structure_from_learned_potential": {"lattice_angstrom": [[11.026, 0.0, 0.0], [0.0, 11.026, 0.0], [0.0, 0.0, 11.026]], "sites_fractional": [["O", 0.7947, 0.1467, 0.6762], ["Sc", 0.042, 0.0113, 0.2538], ["Zr", 0.87, 0.2628, 0.2054], ["Zr", 0.4382, 0.7212, 0.6965], ["Sc", 0.3695, 0.6856, 0.1765], ["Sc", 0.6883, 0.3667, 0.9615], ["O", 0.7248, 0.8185, 0.158], ["O", 0.9606, 0.9601, 0.0985], ["O", 0.2309, 0.0756, 0.8415], ["N", 0.0349, 0.8202, 0.5874], ["O", 0.6398, 0.5527, 0.518], ["O", 0.2243, 0.6582, 0.0515], ["Zr", 0.1663, 0.2086, 0.7279], ["Zr", 0.4251, 0.353, 0.7896], ["O", 0.9939, 0.8456, 0.3396], ["Zr", 0.5901, 0.1638, 0.592], ["Sc", 0.941, 0.7933, 0.7575], ["Zr", 0.3265, 0.0295, 0.1621], ["Sc", 0.6972, 0.742, 0.5774], ["Sc", 0.5575, 0.8823, 0.1081], ["O", 0.8547, 0.3647, 0.061], ["O", 0.9475, 0.3386, 0.3779], ["O", 0.7771, 0.809, 0.4314], ["O", 0.3654, 0.1861, 0.6789], ["N", 0.2084, 0.9357, 0.0656], ["Sc", 0.0983, 0.6014, 0.1758], ["Sc", 0.3847, 0.7995, 0.4227], ["O", 0.5215, 0.786, 0.545], ["O", 0.4725, 0.149, 0.4481], ["Zr", 0.6678, 0.4905, 0.6927], ["O", 0.7398, 0.1467, 0.1825], ["O", 0.9745, 0.5929, 0.3405], ["Zr", 0.2895, 0.1112, 0.4762], ["O", 0.5774, 0.3087, 0.0998], ["O", 0.29, 0.2093, 0.1283], ["Sc", 0.9061, 0.92, 0.4966], ["O", 0.0369, 0.1909, 0.1746], ["Sc", 0.6042, 0.1263, 0.0306], ["Zr", 0.4131, 0.0533, 0.8221], ["O", 0.5202, 0.0803, 0.1974], ["O", 0.2393, 0.3832, 0.7437], ["O", 0.2113, 0.6942, 0.3], ["N", 0.4888, 0.3738, 0.3138], ["Zr", 0.4653, 0.4976, 0.4497], ["Sc", 0.8178, 0.482, 0.4089], ["O", 0.86, 0.7129, 0.8985], ["O", 0.8257, 0.4263, 0.8204], ["O", 0.9989, 0.2899, 0.6762], ["O", 0.148, 0.0662, 0.6124], ["Sc", 0.8857, 0.5578, 0.9934], ["O", 0.1799, 0.2591, 0.4874], ["O", 0.6787, 0.9572, 0.9667], ["O", 0.6086, 0.6713, 0.751], ["O", 0.834, 0.6211, 0.6524], ["O", 0.7326, 0.365, 0.2937], ["Sc", 0.0919, 0.7094, 0.4384], ["O", 0.0545, 0.2067, 0.8998], ["Sc", 0.5495, 0.6121, 0.9556], ["Sc", 0.396, 0.3601, 0.1333], ["O", 0.0804, 0.5714, 0.7727], ["O", 0.7311, 0.5992, 0.2974], ["O", 0.4279, 0.5244, 0.6451], ["Sc", 0.6197, 0.4906, 0.2063], ["O", 0.4169, 0.8637, 0.2465], ["O", 0.2997, 0.3859, 0.9692], ["N", 0.2713, 0.7195, 0.5741], ["O", 0.4913, 0.212, 0.8862], ["O", 0.7002, 0.5445, 0.0398], ["O", 0.9416, 0.0795, 0.4109], ["O", 0.1209, 0.8476, 0.8302], ["Sc", 0.2849, 0.8058, 0.9462], ["Zr", 0.1279, 0.3997, 0.3948], ["Sc", 0.138, 0.2987, 0.0663], ["Zr", 0.8422, 0.7385, 0.2712], ["O", 0.9092, 0.9591, 0.8584], ["O", 0.0585, 0.4804, 0.0219], ["O", 0.5697, 0.0283, 0.7139], ["O", 0.2818, 0.4773, 0.4697], ["N", 0.4591, 0.7584, 0.0218], ["O", 0.7935, 0.8779, 0.663], ["O", 0.4461, 0.01, 0.998], ["O", 0.2198, 0.0466, 0.3199], ["O", 0.1791, 0.4243, 0.2212], ["Sc", 0.8371, 0.8614, 0.014], ["Sc", 0.8823, 0.2187, 0.5222], ["Sc", 0.7421, 0.0062, 0.7916], ["Zr", 0.9502, 0.4843, 0.6793], ["O", 0.8118, 0.3954, 0.5736], ["O", 0.7064, 0.1786, 0.4529], ["O", 0.3643, 0.8724, 0.7773], ["O", 0.4631, 0.5334, 0.1089], ["N", 0.5657, 0.454, 0.8505], ["O", 0.456, 0.6382, 0.3411], ["Sc", 0.2008, 0.5302, 0.9176], ["Sc", 0.8882, 0.2407, 0.8247], ["O", 0.5661, 0.3328, 0.6442], ["O", 0.3268, 0.9436, 0.5264], ["Sc", 0.079, 0.0, 0.9485], ["Zr", 0.2345, 0.5489, 0.6396], ["Zr", 0.5956, 0.2149, 0.3015], ["Zr", 0.1923, 0.8851, 0.6573], ["O", 0.3181, 0.6334, 0.8184], ["O", 0.9399, 0.6816, 0.1184], ["O", 0.7376, 0.1909, 0.9099], ["O", 0.0698, 0.5204, 0.5381]]}, "structure_after_r2scan": {"lattice_angstrom": [[10.966, 0.079, 0.112], [0.079, 11.113, -0.265], [0.112, -0.265, 10.914]], "sites_fractional": [["O", 0.795, 0.0975, 0.6254], ["Sc", 0.0477, 0.0068, 0.2557], ["Zr", 0.8706, 0.2595, 0.204], ["Zr", 0.4356, 0.7147, 0.6993], ["Sc", 0.372, 0.6907, 0.1733], ["Sc", 0.678, 0.3665, 0.9618], ["O", 0.7239, 0.8198, 0.1598], ["O", 0.9598, 0.9622, 0.1014], ["O", 0.2216, 0.053, 0.8156], ["N", 0.0342, 0.8312, 0.5938], ["O", 0.6365, 0.5386, 0.5139], ["O", 0.2247, 0.6572, 0.0531], ["Zr", 0.1599, 0.2075, 0.7278], ["Zr", 0.4179, 0.3509, 0.7921], ["O", 0.9959, 0.8478, 0.3445], ["Zr", 0.6044, 0.1533, 0.5791], ["Sc", 0.9453, 0.7838, 0.7605], ["Zr", 0.3297, 0.0353, 0.161], ["Sc", 0.7001, 0.7352, 0.5768], ["Sc", 0.5587, 0.8874, 0.1095], ["O", 0.8625, 0.3397, 0.0428], ["O", 0.9469, 0.3401, 0.3763], ["O", 0.7729, 0.8265, 0.4394], ["O", 0.3534, 0.188, 0.6802], ["N", 0.2083, 0.9411, 0.0677], ["Sc", 0.1009, 0.6013, 0.1806], ["Sc", 0.3851, 0.7993, 0.4251], ["O", 0.5201, 0.7731, 0.5476], ["O", 0.4783, 0.1462, 0.4427], ["Zr", 0.6611, 0.4803, 0.6878], ["O", 0.7411, 0.1483, 0.1714], ["O", 0.9859, 0.5949, 0.3462], ["Zr", 0.2932, 0.1132, 0.4801], ["O", 0.5741, 0.3041, 0.0991], ["O", 0.2983, 0.2126, 0.1267], ["Sc", 0.8999, 0.9346, 0.5125], ["O", 0.0424, 0.1922, 0.1758], ["Sc", 0.5993, 0.1254, 0.0201], ["Zr", 0.4114, 0.0518, 0.814], ["O", 0.5241, 0.0777, 0.1902], ["O", 0.2271, 0.3894, 0.7466], ["O", 0.2204, 0.7045, 0.3035], ["N", 0.485, 0.3787, 0.3127], ["Zr", 0.4575, 0.505, 0.4475], ["Sc", 0.8191, 0.484, 0.4151], ["O", 0.8524, 0.713, 0.9042], ["O", 0.821, 0.4365, 0.8302], ["O", 0.9866, 0.2844, 0.6956], ["O", 0.1373, 0.0711, 0.6019], ["Sc", 0.8852, 0.5633, 0.9926], ["O", 0.1844, 0.2648, 0.4917], ["O", 0.6801, 0.9602, 0.9653], ["O", 0.6057, 0.6616, 0.7524], ["O", 0.8331, 0.6118, 0.6383], ["O", 0.7345, 0.3783, 0.2811], ["Sc", 0.0951, 0.7177, 0.4414], ["O", 0.0708, 0.2037, 0.9099], ["Sc", 0.5634, 0.6167, 0.9546], ["Sc", 0.3964, 0.3698, 0.133], ["O", 0.0656, 0.5802, 0.7806], ["O", 0.7403, 0.6093, 0.3116], ["O", 0.4234, 0.5133, 0.6442], ["Sc", 0.6173, 0.5102, 0.2181], ["O", 0.4188, 0.8673, 0.2482], ["O", 0.3015, 0.3867, 0.9662], ["N", 0.2689, 0.7207, 0.5766], ["O", 0.4836, 0.2115, 0.8852], ["O", 0.7056, 0.5383, 0.049], ["O", 0.9438, 0.0801, 0.4025], ["O", 0.1207, 0.8394, 0.8373], ["Sc", 0.2802, 0.8012, 0.9461], ["Zr", 0.1285, 0.3961, 0.3933], ["Sc", 0.1446, 0.2981, 0.0709], ["Zr", 0.8438, 0.7483, 0.2768], ["O", 0.9119, 0.9577, 0.8595], ["O", 0.056, 0.4771, 0.0251], ["O", 0.5704, 0.03, 0.7105], ["O", 0.2736, 0.4909, 0.4613], ["N", 0.4609, 0.7602, 0.0172], ["O", 0.7909, 0.8588, 0.6778], ["O", 0.4455, 0.0109, 0.9888], ["O", 0.2236, 0.0531, 0.3212], ["O", 0.1876, 0.4273, 0.2191], ["Sc", 0.8341, 0.8689, 0.0146], ["Sc", 0.8851, 0.2161, 0.5176], ["Sc", 0.7481, 0.0068, 0.7859], ["Zr", 0.9447, 0.4774, 0.6857], ["O", 0.809, 0.3877, 0.5773], ["O", 0.712, 0.1979, 0.4347], ["O", 0.3675, 0.8674, 0.7818], ["O", 0.468, 0.5371, 0.1056], ["N", 0.5595, 0.4528, 0.8538], ["O", 0.4684, 0.6382, 0.3323], ["Sc", 0.1951, 0.5266, 0.916], ["Sc", 0.9013, 0.2625, 0.8709], ["O", 0.5711, 0.3157, 0.6513], ["O", 0.3299, 0.9474, 0.5333], ["Sc", 0.0775, 0.9984, 0.9507], ["Zr", 0.2265, 0.5517, 0.6418], ["Zr", 0.5953, 0.2217, 0.2926], ["Zr", 0.192, 0.8969, 0.6662], ["O", 0.3063, 0.6331, 0.8149], ["O", 0.944, 0.6814, 0.1239], ["O", 0.7378, 0.1898, 0.8872], ["O", 0.0648, 0.5066, 0.5457]]}, "run_times": ["r²SCAN and HSE06 on the channel's crystal in our DFT code (4 atoms): 11 s on 16 vCPUs (Intel Xeon).", "melt, quench and vibrations of the glass with PET-MAD, 6 runs (105 atoms): 2,000 to 2,181 s each on 4 vCPUs (AMD EPYC).", "r²SCAN relaxation of the glass in our DFT code, 6 runs (105 atoms): 146 to 685 s each on 16 vCPUs (AMD EPYC, Intel Xeon).", "levels of the glass in our DFT code, once with HSE06 and twice with dielectric-dependent PBE0, 6 runs (105 atoms): 254 to 1,085 s each on 16 vCPUs (AMD EPYC, Intel Xeon).", "melt and quench of the insulator on the channel with PET-MAD, 10 runs (289 atoms): 941 to 1,762 s each on 16 vCPUs (AMD EPYC, Intel Xeon).", "r²SCAN relaxation of the stack in our DFT code, 10 runs (379 atoms): 388 to 1,444 s each on 16 vCPUs (AMD EPYC, Intel Xeon)."]}